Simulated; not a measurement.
{"formula": "Sr2P2TeO9", "space_group": "P-1", "property": "spin–orbit splittings at the band edges", "method": {"name": "r²SCAN with spin–orbit coupling", "program": "dft", "known_error": "In our tests on 11 semiconductors with no atom heavier than tellurium, r²SCAN's split-off energies were typically 5% under the measured ones (in Carrier and Wei, arXiv:cond-mat/0403409), while its gaps are usually too narrow, and its spin splittings have had only one test against measurement (Sakano et al., arXiv:1205.3005)."}, "notes": ["The bands, and so the gap, were made self-consistent with spin–orbit coupling, with no atom moved.", "The crystal has an inversion, which with time reversal keeps every level twofold, so no band's spins are split.", "Coordinates of k are in the reciprocal axes of the conventional cell.", "The remaining notes are on the crystal's structure and ground state.", "The gap in r²SCAN is typically 20 to 30% too narrow, by our tests."], "values": {"r²SCAN_gap_without_the_coupling_eV": 4.11, "r²SCAN_gap_with_the_coupling_eV": 4.07, "valence_top_at": "zone-boundary point k = (0.5, 0.5, 0.5)", "conduction_bottom_at": "zone-boundary point k = (0.5, 0.5, 0)", "valence_spin_splitting_meV": 0, "valence_spin_splitting_coefficient_α_eV_Å": 0, "conduction_spin_splitting_meV": 0, "conduction_spin_splitting_coefficient_α_eV_Å": 0}, "structure": {"cell": {"a": 6.703, "b": 7.269, "c": 8.617, "alpha": 77.71, "beta": 78.83, "gamma": 72.8}, "sites": [["Sr", "2i", 0.1, 0.3766, 0.2433], ["Sr", "2i", 0.3723, 0.8016, 0.4228], ["P", "2i", 0.1327, 0.1309, 0.6383], ["P", "2i", 0.3757, 0.518, 0.8161], ["Te", "2i", 0.344, 0.8959, 0.9576], ["O", "2i", 0.0554, 0.6906, 0.356], ["O", "2i", 0.0667, 0.9406, 0.6711], ["O", "2i", 0.1871, 0.54, 0.9447], ["O", "2i", 0.2816, 0.149, 0.4785], ["O", "2i", 0.2793, 0.1216, 0.7678], ["O", "2i", 0.3243, 0.5267, 0.6496], ["O", "2i", 0.3692, 0.0807, 0.1028], ["O", "2i", 0.4502, 0.6754, 0.15], ["O", "2i", 0.4842, 0.686, 0.8078]], "relaxed_in": "r²SCAN", "starting_structure": "a guess, made by putting other elements into another crystal's structure, and relaxing or resizing it with learned potentials"}, "ground_state": {"method": "r²SCAN", "program": "dft", "energy_above_hull_meV_per_atom": 0, "magnetic_order": "none"}, "notes_on_the_results": {"notes": ["Without the coupling, neither edge is a threefold level that lies clear of the other bands, so no split-off energy is given."]}, "run_times": {"this_property": ["r²SCAN+SOC single point with band energies (28 atoms, 32 k-points, with a search for the band edges over many further k-points): 57 s on 16 vCPUs (AMD EPYC)."]}}